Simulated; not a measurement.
{"formula": "Ba2(HF)3(AsF6)(BF4)2F", "space_group": "P6_3/mmc", "property": "elastic stiffness", "method": {"name": "r²SCAN, from the stresses under small strains with the atoms relaxed, at 0 K", "program": "dft", "known_error": "In our tests of r²SCAN on semiconductors and insulators without moments, the bulk modulus was typically 6% from the measured one (167 crystals), and the shear modulus 4%, mostly too high (57)."}, "notes": ["The remaining notes are on the crystal's structure and ground state.", "The gap of a halide in r²SCAN is typically 25 to 35% too narrow, by our tests."], "caution": "Some of these results are doubtful; see the notes after them.", "structure": {"cell": {"a": 6.92, "c": 17.444}, "sites": [["Ba", "4f", "1/3", "2/3", 0.1236], ["B", "4f", "1/3", "2/3", 0.6105], ["As", "2a", 0, 0, 0], ["H", "6h", 0.1124, 0.2248, 0.25], ["F", "2b", 0, 0, 0.25], ["F", "4f", "1/3", "2/3", 0.5296], ["F", "6h", 0.1959, 0.3918, 0.25], ["F", "12k", 0.1182, 0.2364, 0.0577], ["F", "12k", 0.4435, 0.887, 0.6367]], "relaxed_in": "r²SCAN", "starting_structure": "a calculated one from the Materials Project"}, "values": {"bulk_modulus_GPa": null, "shear_modulus_GPa": null, "young_modulus_GPa": null, "poisson_ratio": null, "elastically_stable": null, "elastic_constants_GPa": null, "density_g_per_cm3": 3.29}, "ground_state": {"method": "r²SCAN", "program": "dft", "energy_above_hull_meV_per_atom": 0, "magnetic_order": "none"}, "notes_on_the_results": {"notes": ["A strain of about 1% moves atoms by up to 0.51 Å, too far for the stresses to be taken as linear in it, so there are no reliable elastic constants. The crystal is very soft along that motion, or unstable. Atoms of the site F4, counting that element's sites in the structure's order, move furthest, one of them roughly along [01−1], under the strain ε₁ = −0.2%, ε₂ = −0.8%, ε₄ = −0.8%, ε₅ = +1.3%, ε₆ = −0.9% (x along a and y in the plane of a and b).", "A linear fit to the stresses all the same gives, in GPa, C₁₁ = 60.1, C₁₂ = 29.1, C₁₃ = 13.5, C₃₃ = 34.5, C₄₄ = 0.1 (atoms relaxed under strains of about 1%, x along a and y in the plane of a and b). Hill's mean of those gives a bulk modulus of 27.8 GPa and a shear modulus of 4.9 GPa. These numbers may be far off, and don't count as results."]}, "run_times": {"this_property": ["r²SCAN relaxation in a fixed cell for the elastic constants, 4 runs (52 atoms, 50 k-points): from 27 s (6 steps) to 2.6 min (10 steps) on 16 vCPUs (Intel Xeon), summing to 6.8 min."]}}